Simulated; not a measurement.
{"film": "amorphous InGaZnO₄", "defect": "one added H", "series": "Added H atoms in amorphous InGaZnO₄, from site to site", "method": "Plane-wave PAW DFT in our DFT code, at the one k-point (¼, ¼, ¼) and at the film's own fixed lattice. r²SCAN found the structures, with the middle of a smooth cutoff at 330 eV in the searches and then at 540 eV. HSE06, DD-PBE0 and HISS are single points at those structures, at 510 eV. DD-PBE0 has 1/ε∞ = 0.276 of exact exchange, by the film's calculated ε∞, and HISS is a double range-separated hybrid. An even number of electrons was relaxed without spin, and then tested for a lower magnetic state in r²SCAN, but in the hybrids only at saddles with a narrow gap. \"HSE06, relaxed\" is no single point, but has each structure converged again in HSE06. At each charge DFT relaxed starting structures about the site, and for a full shell that stayed there a learned potential proposed more. The lowest form at the site was taken, which needn't be the lowest in the cell. Where hops were searched, it then settled, step by step, into any lower minimum that it reaches with its electrons kept, either over less than 0.2 eV or, if that minimum is no hop away, by a way no higher than its lowest hop. Values are for the settled form unless they say otherwise. H was searched throughout one sphere, of radius 3.5 Å about an O, so its forms lie at different places. At +1 it's a hydroxyl. At −1 it was searched as H⁻ on metal, and separately as a hydroxyl beside two electrons that metals trap within 4.2 Å of the H, and a level takes the lower of those in each method unless it says otherwise. That second search mostly began by drawing two metals together as the O between them made way. It had no learned potential, hops or settling, so how fast its form arises is unknown, and charge 0 wasn't started from it. A hop moves an O or H by over 1.5 Å to another site, or changes what an H is bonded to. It keeps any trapped electrons at every minimum and saddle on its way, and in r²SCAN has a barrier back of at least 0.15 eV. Its barrier is r²SCAN's highest saddle over the start, with no zero-point energy or correction for images. Where it has several, those within 0.1 eV of that one were tested too, and some lower ones, as where its prefactor is large. Its rate adds the waiting time over any of them that lengthens the wait by a quarter or more in some method. An untested one may still be the slowest. A rate is along that one way, and counts no time in any minimum but the start. A hop's end may fall further. A single hop may be undone, so these aren't the activation energies of diffusion. Climbing-image nudged elastic bands (NEBs) ran towards the likeliest neighbouring minima. A saddle was sought at each hump, and any that converged was relaxed down both sides, until saddles, or NEBs with no hump, joined the two ends, or a few rounds had run. The lowest hops found are given, with each sort of end in turn. Rates are from harmonic transition-state theory with quantum modes and no thermal expansion, times Skodje and Truhlar's tunnelling factor for a parabolic barrier. A prefactor is one saddle's rate divided by exp(−barrier/kT), so it includes the zero-point energy, which the barrier leaves out. Every method's rate has r²SCAN's prefactor, in which any other mode within 15 cm⁻¹ of zero counts as 15. The modes are the whole cell's, at the lower cutoff. Structures and charges are r²SCAN's. In, Ga and Zn count as bonded to O within 2.65, 2.35 and 2.5 Å, and to H within 2.45, 2.2 and 2.25. A bond to O is broken or made if it passes that by 0.15 Å on both sides. Coordinates are in Å from the O, the vacant site, the H or the middle of two H.", "film's_making": "The film is modelled by 8 cubic, periodic and stoichiometric cells of 168 atoms, with no surface and no hydrogen of their own. A learned potential cooled each from a melt, at 10 K/ps from 1,900 to 700 K, at no pressure. r²SCAN relaxed the cells to zero pressure, though a cube keeps a shear stress of about 1 GPa, and aged them: it put a vacancy (neutral, and +2) or a proton at each O, or a hydride beside each metal atom, relaxed, undid that and relaxed again, and kept any form that was over 0.04 eV lower with no O–O or metal–metal bond. A wider search can still find lower ones. A sputtered or ALD film isn't made so, and its structure may differ.", "known_errors": "At 34 sites r²SCAN's search was repeated with twice the effort and another seed. Of their 50 lowest barriers, 37 stayed within 0.05 eV. The rest moved by a median of 24%, and three several-fold, mostly as the defect began in another form. At the full cutoff and with opposite finite differences, 12 hops' r²SCAN prefactors moved by 0.08 of a decade (root mean square; 20%), but the harmonic approximation itself wasn't tested. Converged again in cells eight times as large, in r²SCAN at the lower cutoff, 61 barriers moved by 0.10 eV (root mean square; 12% of their mean), and most where the defect rearranges the film widely. Nine more had saddles whose filled level lay over r²SCAN's conduction edge or within 0.3 eV of it, and at least four of those ionised. Even with their electrons kept at the defect, the nine fell by 25% on average (17% in HSE06 at those structures), and two by over 75%. At the same structures, 31 r²SCAN barriers differed in VASP by 0.05 eV (root mean square; 6%). Against the RPA at the same structures, 36 barriers of defects with H were on average 12% lower in r²SCAN, and 7 to 8% in HSE06 and DD-PBE0, while HISS's scattered by 12%. For 24 of bare vacancies, the root mean square difference was 5% in HSE06 and DD-PBE0, 10% in r²SCAN and 14% in HISS. ", "lab_check": "We found no measurement of single hops in a film, or of H⁻'s, so only H⁺'s long-range diffusion was tested. For H⁺ in crystalline In₂O₃, HSE06's diffusivity at 450 °C was 6 times the measured one, within our bar of 30 times, but its activation energy was 44% (0.21 eV) too high, which misses our bar of 25%. In amorphous InGaZnO₄, HSE06's diffusivity (a geometric mean of eight cells) was off from four measured ones by a factor of 12 (from the logarithms' root mean square), within the bar of 30, being about 12 times too low at 100 °C and 19 times too high at 400. Its activation energy was 54% (0.44 eV) over the slope through those four, which misses the bar of 25%, and the other methods' were 46 to 68% over. The search was widened after the first comparison, in which HSE06 had a factor of 14 and 61%. The four are from one study, by way of a later paper's figure, of films rich in H whose ratio we took to be 1:1:1, and don't lie on one line: deuterium's slope up to 200 °C is 0.89 eV, and H's from 300 °C is 1.29. In crystalline ZnO, where we set no bar as measured slopes disagree, HSE06's diffusivity at 300 °C was about 85 times two measured ones, which traps may lower. Models of films' anneals and transistors' drift that were built on like calculations have missed their tests against measurements.", "cell": {"atoms": "In24 Ga24 Zn24 O96", "side_Å": 12.85, "film's_density_g/cm³": 5.84}, "site": "cell 7, site 153, an O that was chosen at random, apart from its cell's others", "charges": [{"charge": "+1", "start": {"hydrogen_is": "a hydroxyl", "hydrogen": [{"nearest_O_Å": 0.969, "next_O_Å": 2.14, "between_those_O_Å": 2.94, "nearest_O's_metals": "Ga at 1.98 Å (5 O), In at 2.20 Å (6 O), Zn at 2.30 Å (5 O)", "Bader_charge_e": 0.58}]}, "search": "16 relaxations at neighbouring places, 26 NEBs and 34 saddles", "hops": [{"hop": "the proton moves to another O", "saddles_on_the_way": 1, "H_moves_Å": [3.31], "film's_change": {"furthest_move": "O by 0.44 Å", "bonds_made": "1 In–O"}, "saddle": {"its_unstable_mode_moves_most": "H", "hydrogen": [{"nearest_O_Å": 1.167, "next_O_Å": 1.29, "between_those_O_Å": 2.44, "nearest_O's_metals": "Zn at 2.00 Å (4 O), Zn at 2.09 Å (4 O), In at 2.13 Å (5 O)", "Bader_charge_e": 0.61}], "atoms_within_3.5_Å_of_the_moving_H_xyz": "H 0.00 0.00 0.00; O 0.01 -1.06 0.49; O 0.33 1.10 -0.59; Zn 1.83 -0.95 -0.31; Ga -1.32 2.01 -0.44; O -2.38 0.78 0.47; In -0.47 -0.72 2.53; O 1.07 1.15 2.38; Zn -0.48 -2.78 -0.60; In 1.47 2.43 0.55; O -1.36 -1.72 -2.00; Zn -0.36 -0.25 -2.94; O 1.55 -0.86 -2.39; O -1.77 0.91 -2.23; In -2.93 -0.56 -1.11; O -0.57 3.00 1.18", "imaginary_wavenumber_cm⁻¹": 741}, "end": {"hydrogen_is": "a hydroxyl", "hydrogen": [{"nearest_O_Å": 0.993, "next_O_Å": 1.72, "between_those_O_Å": 2.68, "nearest_O's_metals": "Zn at 2.09 Å (4 O), Zn at 2.10 Å (5 O), In at 2.14 Å (5 O)", "Bader_charge_e": 0.6}]}, "end_over_the_start_eV": {"r²SCAN": -0.02, "HSE06": 0.01, "DD-PBE0": 0.03, "HISS": 0.18, "HSE06, relaxed": -0.04}, "barrier_eV": {"r²SCAN": 0.29, "HSE06": 0.32, "DD-PBE0": 0.35, "HISS": 0.51, "HSE06, relaxed": 0.32}, "barrier's_range_across_methods": {"eV": 0.22, "percent_of_their_mean": 63}, "zero-point_change_eV": -0.15, "rates": {"100 °C": {"prefactor_THz": 590.0, "log10_of_the_rate_per_second": {"r²SCAN": 10.9, "HSE06": 10.5, "DD-PBE0": 10.0, "HISS": 7.8, "HSE06, relaxed": 10.4}, "range_in_decades": 3.0, "H's_rate_over_D's": 3.9}, "250 °C": {"prefactor_THz": 160.0, "log10_of_the_rate_per_second": {"r²SCAN": 11.4, "HSE06": 11.1, "DD-PBE0": 10.8, "HISS": 9.3, "HSE06, relaxed": 11.1}, "range_in_decades": 2.2, "H's_rate_over_D's": 2.8}, "400 °C": {"prefactor_THz": 83.0, "log10_of_the_rate_per_second": {"r²SCAN": 11.8, "HSE06": 11.5, "DD-PBE0": 11.3, "HISS": 10.1, "HSE06, relaxed": 11.5}, "range_in_decades": 1.7, "H's_rate_over_D's": 2.3}}}, {"hop": "the proton moves to another O", "saddles_on_the_way": 2, "at_the_highest": "a rearrangement on the way", "H_moves_Å": [1.9], "film's_change": {"furthest_move": "Zn by 0.97 Å", "move_over_0.5_Å": "2 Zn", "bonds_broken": "2 Zn–O", "bonds_made": "2 Ga–O and 2 Zn–O"}, "saddle": {"its_unstable_mode_moves_most": "Zn", "hydrogen": [{"nearest_O_Å": 0.978, "next_O_Å": 1.94, "between_those_O_Å": 2.75, "nearest_O's_metals": "Zn at 2.00 Å (4 O), Zn at 2.04 Å (3 O), In at 2.16 Å (5 O)", "Bader_charge_e": 0.59}], "atoms_within_3.5_Å_of_the_moving_H_xyz": "H 0.00 0.00 0.00; O 0.37 0.27 -0.86; O -1.70 -0.48 0.78; Zn -1.31 1.43 -0.98; O 1.04 -1.86 0.89; In 0.98 -1.76 -1.26; O -0.85 2.20 0.71; In -0.88 0.78 2.29; Zn 1.66 1.80 -0.87; Zn -0.92 -2.43 1.20; Ga 2.15 -0.75 1.91; O 1.10 0.43 2.81; O -0.89 -2.82 -0.96", "imaginary_wavenumber_cm⁻¹": 87}, "end": {"hydrogen_is": "a hydroxyl", "hydrogen": [{"nearest_O_Å": 0.968, "next_O_Å": 2.23, "between_those_O_Å": 2.85, "nearest_O's_metals": "Zn at 1.98 Å (4 O), Zn at 2.11 Å (4 O), In at 2.15 Å (5 O)", "Bader_charge_e": 0.56}]}, "end_over_the_start_eV": {"r²SCAN": 0.33, "HSE06": 0.38, "DD-PBE0": 0.41, "HISS": 0.55, "HSE06, relaxed": 0.38}, "barrier_eV": {"r²SCAN": 0.51, "HSE06": 0.56, "DD-PBE0": 0.59, "HISS": 0.75, "HSE06, relaxed": 0.56}, "barrier's_range_across_methods": {"eV": 0.24, "percent_of_their_mean": 41}, "zero-point_change_eV": -0.06, "rates": {"100 °C": {"prefactor_THz": 43.0, "log10_of_the_rate_per_second": {"r²SCAN": 6.8, "HSE06": 6.1, "DD-PBE0": 5.7, "HISS": 3.5, "HSE06, relaxed": 6.1}, "range_in_decades": 3.3, "H's_rate_over_D's": 1.0}, "250 °C": {"prefactor_THz": 34.0, "log10_of_the_rate_per_second": {"r²SCAN": 8.6, "HSE06": 8.1, "DD-PBE0": 7.9, "HISS": 6.3, "HSE06, relaxed": 8.1}, "range_in_decades": 2.3, "H's_rate_over_D's": 1.0}, "400 °C": {"prefactor_THz": 30.0, "log10_of_the_rate_per_second": {"r²SCAN": 9.7, "HSE06": 9.3, "DD-PBE0": 9.1, "HISS": 7.9, "HSE06, relaxed": 9.3}, "range_in_decades": 1.8, "H's_rate_over_D's": 1.0}}}, {"hop": "the proton moves to another O", "saddles_on_the_way": 1, "H_moves_Å": [2.02], "film's_change": {"furthest_move": "Zn by 0.87 Å", "move_over_0.5_Å": "2 Zn and 1 O", "bonds_broken": "1 Ga–O and 3 Zn–O", "bonds_made": "2 Zn–O"}, "saddle": {"its_unstable_mode_moves_most": "H", "hydrogen": [{"nearest_O_Å": 1.143, "next_O_Å": 1.29, "between_those_O_Å": 2.42, "nearest_O's_metals": "Ga at 1.92 Å (4 O), Zn at 2.16 Å (4 O), In at 2.22 Å (5 O)", "Bader_charge_e": 0.62}], "atoms_within_3.5_Å_of_the_moving_H_xyz": "H 0.00 0.00 0.00; O 0.74 0.51 0.71; O -1.01 -0.42 -0.68; Ga -0.83 0.97 1.72; Zn 0.18 -1.77 -1.53; Zn 1.57 1.93 -0.67; O -1.75 2.03 0.60; In -2.19 -1.80 0.63; O -1.61 -0.57 2.35; In -2.60 0.90 -1.07; O 2.10 -2.04 -0.73; O -0.76 -3.02 -0.33; O 0.56 -2.44 2.17; O 0.43 2.57 -2.10; In 2.15 1.33 2.21; Zn 2.26 -2.04 1.43", "imaginary_wavenumber_cm⁻¹": 573}, "end": {"hydrogen_is": "a hydroxyl", "hydrogen": [{"nearest_O_Å": 1.0, "next_O_Å": 1.63, "between_those_O_Å": 2.62, "nearest_O's_metals": "Zn at 2.05 Å (4 O), In at 2.13 Å (6 O), In at 2.35 Å (6 O)", "Bader_charge_e": 0.61}]}, "end_over_the_start_eV": {"r²SCAN": 0.33, "HSE06": 0.31, "DD-PBE0": 0.31, "HISS": 0.3, "HSE06, relaxed": 0.31}, "barrier_eV": {"r²SCAN": 0.51, "HSE06": 0.52, "DD-PBE0": 0.53, "HISS": 0.53, "HSE06, relaxed": 0.52}, "barrier's_range_across_methods": {"eV": 0.01, "percent_of_their_mean": 3}, "zero-point_change_eV": -0.1, "rates": {"100 °C": {"prefactor_THz": 110.0, "log10_of_the_rate_per_second": {"r²SCAN": 7.1, "HSE06": 7.1, "DD-PBE0": 6.9, "HISS": 6.9, "HSE06, relaxed": 7.1}, "range_in_decades": 0.2, "H's_rate_over_D's": 3.6}, "250 °C": {"prefactor_THz": 40.0, "log10_of_the_rate_per_second": {"r²SCAN": 8.7, "HSE06": 8.6, "DD-PBE0": 8.5, "HISS": 8.5, "HSE06, relaxed": 8.6}, "range_in_decades": 0.1, "H's_rate_over_D's": 2.6}, "400 °C": {"prefactor_THz": 23.0, "log10_of_the_rate_per_second": {"r²SCAN": 9.5, "HSE06": 9.5, "DD-PBE0": 9.4, "HISS": 9.4, "HSE06, relaxed": 9.5}, "range_in_decades": 0.1, "H's_rate_over_D's": 2.1}}}]}, {"charge": "−1", "start": {"hydrogen_is": "H on metal", "hydrogen": [{"nearest_O_Å": 2.666, "its_metals": "Zn at 1.59 Å (3 O), In at 1.93 Å (5 O)", "Bader_charge_e": -0.45}]}, "search": "22 relaxations at neighbouring places, 18 NEBs and 24 saddles", "ionising": "It can give electrons to the conduction band, as it becomes a hydroxyl. In r²SCAN the lowest such way found has its top 1.58 eV over the start. That is only an upper bound, and has no rate, since the band lies well over its true edge at this k-point.", "hops": [{"hop": "H moves among the metals", "saddles_on_the_way": 2, "H_moves_Å": [3.35], "film's_change": {"furthest_move": "O by 2.12 Å", "move_over_0.5_Å": "3 O and 2 Zn", "bonds_broken": "2 In–O, 1 Ga–O and 4 Zn–O", "bonds_made": "1 In–O and 2 Zn–O"}, "saddle": {"its_unstable_mode_moves_most": "H", "hydrogen": [{"nearest_O_Å": 2.085, "its_metals": "In at 1.76 Å (5 O), In at 2.38 Å (5 O)", "Bader_charge_e": -0.43}], "atoms_within_3.5_Å_of_the_moving_H_xyz": "H 0.00 0.00 0.00; In -0.97 0.94 1.13; O 1.41 -1.53 0.01; Zn -0.44 -2.26 0.38; In 0.90 -0.83 -2.04; Ga 2.10 -0.19 1.14; O -2.33 0.22 -0.64; O 1.00 0.81 2.21; O 0.27 1.07 -2.32; O -0.92 2.66 -0.18; Zn -1.49 1.63 -1.79; O -0.78 -2.23 -1.70; O -1.63 -0.27 2.77; O 3.17 0.98 0.17; Zn 1.45 2.50 -1.89; Zn -2.68 -1.49 -1.62", "imaginary_wavenumber_cm⁻¹": 286}, "end": {"hydrogen_is": "H on metal", "hydrogen": [{"nearest_O_Å": 2.316, "its_metals": "Zn at 1.58 Å (4 O), In at 1.82 Å (5 O)", "Bader_charge_e": -0.43}]}, "end_over_the_start_eV": {"r²SCAN": 0.76, "HSE06": 0.61, "DD-PBE0": 0.59, "HISS": 0.42, "HSE06, relaxed": 0.62}, "barrier_eV": {"r²SCAN": 1.14, "HSE06": 0.9, "DD-PBE0": 0.87, "HISS": 0.7, "HSE06, relaxed": 0.93}, "barrier's_range_across_methods": {"eV": 0.44, "percent_of_their_mean": 48}, "zero-point_change_eV": 0.07, "other_saddles_that_slow_it": [{"over_r²SCAN's_highest_eV": {"r²SCAN": -0.26, "HSE06": -0.15, "DD-PBE0": -0.13, "HISS": -0.06}, "imaginary_wavenumber_cm⁻¹": 58, "zero-point_change_eV": 0.04, "prefactor_THz": {"100 °C": 0.42, "250 °C": 0.46, "400 °C": 0.47}}], "rates": {"100 °C": {"prefactor_THz": 0.23, "log10_of_the_rate_per_second": {"r²SCAN": -4.0, "HSE06": -0.8, "DD-PBE0": -0.4, "HISS": 1.9, "HSE06, relaxed": -1.2}, "range_in_decades": 5.8, "H's_rate_over_D's": 1.3}, "250 °C": {"prefactor_THz": 0.32, "log10_of_the_rate_per_second": {"r²SCAN": 0.5, "HSE06": 2.8, "DD-PBE0": 3.1, "HISS": 4.7, "HSE06, relaxed": 2.6}, "range_in_decades": 4.1, "H's_rate_over_D's": 1.3}, "400 °C": {"prefactor_THz": 0.37, "log10_of_the_rate_per_second": {"r²SCAN": 3.0, "HSE06": 4.8, "DD-PBE0": 5.0, "HISS": 6.2, "HSE06, relaxed": 4.6}, "range_in_decades": 3.2, "H's_rate_over_D's": 1.3}}, "notes": ["Its rates, and H's over D's (in r²SCAN), count the other saddle given too, while the barrier and the prefactor beside them are those of r²SCAN's highest alone. A height over it is from single points at both saddles, as the search left them, with spin tested only at a narrow gap. Relaxed HSE06 takes HSE06's."]}, {"hop": "from H on metal to a hydroxyl", "saddles_on_the_way": 1, "H_moves_Å": [2.3], "film's_change": {"furthest_move": "Zn by 0.58 Å", "move_over_0.5_Å": "1 Zn", "bonds_broken": "1 Zn–O", "bonds_made": "1 Zn–O"}, "saddle": {"its_unstable_mode_moves_most": "H", "hydrogen": [{"nearest_O_Å": 1.399, "next_O_Å": 2.46, "between_those_O_Å": 3.32, "nearest_O's_metals": "Zn at 1.89 Å (4 O), Zn at 2.08 Å (5 O), In at 2.27 Å (5 O)", "its_metals": "Zn at 1.83 Å (3 O), In at 1.98 Å (5 O), Zn at 2.22 Å (4 O)", "Bader_charge_e": -0.03}], "atoms_within_3.5_Å_of_the_moving_H_xyz": "H 0.00 0.00 0.00; O -1.16 -0.65 -0.42; Zn 1.41 1.01 0.58; In 0.61 -1.85 0.34; Zn -2.00 0.46 0.87; O 0.29 2.32 -0.77; O -1.15 1.51 2.25; O 0.41 -2.25 -1.90; Ga 0.18 -0.77 -3.06; O 2.76 1.50 -0.71; Zn -2.62 -0.38 -1.88; O -2.87 1.47 -0.67; O -1.22 0.46 -3.06; O -2.06 -1.10 2.38; Ga 1.67 2.03 -2.16; O 2.65 -2.22 -0.08; In -1.44 2.51 -1.92; O 1.69 0.31 -3.03; O 0.79 -2.36 2.46", "imaginary_wavenumber_cm⁻¹": 1346}, "end": {"hydrogen_is": "a hydroxyl", "hydrogen": [{"nearest_O_Å": 0.97, "next_O_Å": 2.41, "between_those_O_Å": 2.84, "nearest_O's_metals": "Zn at 1.96 Å (5 O), Zn at 2.06 Å (5 O), In at 2.51 Å (5 O)", "Bader_charge_e": 0.54}], "trapped_electrons": {"of_the_highest_filled_level": "Zn with 3 O has 21% (and gains 0.46 e), In with 5 O has 19% (and gains 0.60 e)", "closest_of_those_metals": "Zn–In at 2.66 Å, against 3.42 in the perfect film"}}, "end_over_the_start_eV": {"r²SCAN": 0.35, "HSE06": 0.25, "DD-PBE0": 0.27, "HISS": 0.36}, "barrier_eV": {"r²SCAN": 1.49, "HSE06": 1.57, "DD-PBE0": 1.63, "HISS": 1.87, "HSE06, relaxed": 1.56}, "barrier's_range_across_methods": {"eV": 0.38, "percent_of_their_mean": 23}, "zero-point_change_eV": -0.1, "rates": {"100 °C": {"prefactor_THz": 3800.0, "log10_of_the_rate_per_second": {"HSE06": -5.7, "DD-PBE0": -6.4, "HISS": -9.6, "HSE06, relaxed": -5.4}, "range_in_decades": 4.2, "H's_rate_over_D's": 4.9}, "250 °C": {"prefactor_THz": 900.0, "log10_of_the_rate_per_second": {"HSE06": -0.2, "DD-PBE0": -0.7, "HISS": -3.0, "HSE06, relaxed": 0.0}, "range_in_decades": 3.0, "H's_rate_over_D's": 2.4}, "400 °C": {"prefactor_THz": 540.0, "log10_of_the_rate_per_second": {"HSE06": 3.0, "DD-PBE0": 2.5, "HISS": 0.8, "HSE06, relaxed": 3.1}, "range_in_decades": 2.3, "H's_rate_over_D's": 1.9}}, "notes": ["At the saddle, in r²SCAN, the highest filled level lies over the conduction edge or within 0.3 eV of it, so in a larger cell the band may take its electrons.", "At the end, in r²SCAN, the highest filled level lies over the conduction edge or within 0.3 eV of it, so in a larger cell the band may take its electrons.", "At the end, relaxing in HSE06 led to another structure, with a move of 1.5 Å, so that has no value."]}]}], "note_on_the_runs": "A run of rough relaxations has up to four, with the time of all and the steps of the longest.", "run_times": ["rough r²SCAN relaxations of a search, in our DFT code, 10 runs (169 atoms): 171 to 521 s each on 8 vCPUs (AMD EPYC).", "rough r²SCAN bands, with their saddles and descents, in our DFT code, 44 runs (169 atoms): 167 to 2,872 s each on 8 vCPUs (AMD EPYC, Intel Xeon).", "r²SCAN saddle search and single point, in our DFT code, 6 runs (169 atoms): 247 to 508 s each on 8 vCPUs (AMD EPYC).", "single points in HSE06, DD-PBE0, HISS, with the search for lower states, in our DFT code, 10 runs (169 atoms): 37 to 96 s each on one H200.", "HSE06 saddle search and single point, in our DFT code, 5 runs (169 atoms): 26 to 50 s each on one H200.", "r²SCAN relaxation and single point, in our DFT code, 5 runs (169 atoms): 180 to 237 s each on 8 vCPUs (AMD EPYC).", "HSE06 relaxation and single point, in our DFT code, 5 runs (169 atoms): 21 to 35 s each on one H200.", "the whole cell's rough r²SCAN force constants, by finite differences, in our DFT code, 7 runs (169 atoms): 152 to 183 s each on one H200.", "the whole cell's rough r²SCAN force constants, by finite differences, in our DFT code, 2 runs (169 atoms): 166 to 198 s each on one H100.", "single points in r²SCAN, HSE06, DD-PBE0, HISS, with the search for lower states, in our DFT code, 4 runs (169 atoms): 40 to 49 s each on one H100."]}